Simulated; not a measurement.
{"formula": "Sm2DyYN4", "space_group": "P2/m", "property": "band gap", "method": {"name": "HSE06, without phonons or spin–orbit coupling", "program": "our DFT code", "known_error": "In our tests on six semiconductors with 4f electrons in the core, HSE06's gap was narrower than the measured one, mostly an edge of absorption, by 0.35 eV on average and by up to 0.6."}, "notes": ["Real 4f levels can lie within the gap, and absorb light below it.", "Coordinates of k are in the reciprocal axes of the conventional cell.", "The remaining notes are on the crystal's structure and ground state.", "Sm and Dy are calculated as trivalent, with their 4f electrons held in the core, so those moments and levels are left out. Their PAW files are pslibrary's, regenerated with an added f projector that was set by agreement with VASP.", "Sm's empty 4f level may really lie below the conduction band, and narrow the gap."], "values": {"band_gap_eV": 0.78, "gap_type": "direct", "valence_top_at": "Γ", "conduction_bottom_at": "Γ", "least_direct_gap_eV": 0.78}, "structure": {"cell": {"a": 6.09, "b": 3.516, "c": 6.093, "beta": 109.46}, "sites": [["Sm", "1a", 0, 0, 0], ["Sm", "1e", 0.5, 0.5, 0], ["Dy", "1f", 0, 0.5, 0.5], ["Y", "1g", 0.5, 0, 0.5], ["N", "2m", 0.2474, 0, 0.743], ["N", "2n", 0.252, 0.5, 0.2568]], "relaxed_in": "r²SCAN", "starting_structure": "a calculated one from the Alexandria database"}, "ground_state": {"method": "r²SCAN", "program": "our DFT code", "energy_above_hull_meV_per_atom": 10, "band_gap_eV": 0.3, "magnetic_order_without_4f_moments": "none"}, "notes_on_the_results": {"notes": ["The conduction bands are as low at the zone-boundary point k = (0.5, 0.5, −0.5), to within 0.01 eV."]}, "run_times": {"this_property": ["Our DFT code, HSE06 single point with band energies (8 atoms, 128 k-points, bands at 2 k-points): 1.9 min on 16 vCPUs (Intel Xeon)."]}}